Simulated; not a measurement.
{"formula": "La2PS", "space_group": "P4/mmm", "property": "Bader charges", "method": {"name": "r²SCAN+rVV10, with Bader's analysis of the density", "program": "our DFT code", "known_error": "In our tests on over 100 crystals, our DFT code's and VASP's mean charges of an element differed by 0.01 e in the median, and by about 0.3 e at most, in perchlorates, where our DFT code's match a calculation with all the electrons."}, "notes": ["A Bader charge is not an oxidation state: in a salt it's usually smaller, and in an alloy it also counts how the atoms share the space.", "Our own script averages the atoms' charges, and gives any maximum of the density on a bond between two like atoms of a non-metal or metalloid to those atoms.", "Electrons between the atoms, as in an electride, count as an atom's unless the density has a maximum there."], "values": {"mean_charges_e": {"La": 1.65, "P": -1.81, "S": -1.5}, "mean_basin_volumes_Å3": {"La": 22.4, "P": 32.0, "S": 28.8}}, "structure": {"cell": {"a": 4.214, "c": 5.945}, "sites": [["La", "1a", 0, 0, 0], ["La", "1d", 0.5, 0.5, 0.5], ["P", "1b", 0, 0, 0.5], ["S", "1c", 0.5, 0.5, 0]], "relaxed_in": "r²SCAN+rVV10", "starting_structure": "a calculated one from the Alexandria database"}, "ground_state": {"method": "r²SCAN+rVV10", "program": "our DFT code", "energy_above_hull_meV_per_atom": 1, "magnetic_order": "none"}, "run_times": {"this_property": ["Our DFT code, r²SCAN+rVV10 single point with Bader charges (4 atoms, 1,936 k-points): 18 s on 4 vCPUs (AMD EPYC)."]}}